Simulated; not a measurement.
{"formula": "Y2CdGe2", "space_group": "P4/mbm", "property": "surface energy and work function", "of": {"face": "(0 0 1)", "terminations": ["2 Y, with CdGe2 at 2.10 Å beneath it as cut", "CdGe2, with 2 Y at 2.10 Å beneath it as cut"]}, "method": {"name": "r²SCAN on a slab", "program": "dft", "known_error": "In our r²SCAN tests, work functions were 0.2 eV too low on average and up to 0.7 (37 faces of 16 crystals), and five elements' mean surface energies within 21% of measurement; compounds' are untested."}, "notes": ["The surface stress is rough: in our test on one face of a metal, it went from 0.8 to 1.9 N/m with the mesh and the thickness.", "The cut breaks 22.5 Y–Ge (2.94 to 3.06 Å) and 15.0 Y–Cd (3.41 Å) bonds per nm², for the two new faces together.", "The slab's two sides differ, so its energy and stress are their means, and any pair of numbers is in the order of the terminations.", "The slab is bare and stoichiometric. A learned potential (PET-OMat) chose its cut and starting positions, from which r²SCAN relaxed it, with its middle held. A reconstruction may have been missed, and no other thickness was tried."], "values": {"mean_surface_energy_J_per_m2": 1.7, "work_function_eV": [3.6, 4.67], "mean_tensile_surface_stress_averaged_over_directions_N_per_m": 0.0, "outer_atoms_move_out_from_slab_middle_A": [{"Y": -0.1}, {"Cd": -0.31, "Ge": -0.03}]}, "structure": {"cell": {"a": 7.296, "c": 4.198}, "sites": [["Y", "4g", 0.1789, 0.6789, 0], ["Cd", "2b", 0, 0, 0.5], ["Ge", "4h", 0.379, 0.879, 0.5]], "relaxed_in": "r²SCAN", "starting_structure": "a calculated one from the Materials Project", "slab": {"atoms": 30, "thickness_A": 12.6, "surface_cell": {"a": 7.3, "b": 7.3, "gamma": 90.0}}}, "ground_state": {"method": "r²SCAN", "program": "dft", "energy_above_hull_meV_per_atom": 0, "magnetic_order": "none"}, "run_times": {"this_property": ["The learned potential PET-OMat, first guess at the structure, which DFT may not use (10 atoms): 8 s on 4 vCPUs (AMD EPYC).", "The learned potential PET-OMat, screening and relaxations of candidate slabs, 4 runs (at most 112 atoms): from 24 s (1 face) to 4.0 min (11 faces) on 16 vCPUs, summing to 6.0 min.", "r²SCAN relaxation in a fixed cell, 5 runs (cell with vacuum, 5 steps): from 30 s (30 atoms, 25 k-points) to 56 s (30 atoms, 36 k-points) on 16 vCPUs (AMD EPYC), summing to 3.6 min.", "r²SCAN single point, 9 runs: from 11 s (10 atoms, 936 k-points) to 57 s (30 atoms, 78 k-points, cell with vacuum) on 16 vCPUs (AMD EPYC), summing to 5.2 min.", "Together these used 4.0 vCPU-hours.", "These runs were for 5 cuts of its faces together."]}}